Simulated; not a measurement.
{"formula": "Hf2ON2", "space_group": "P1", "property": "Bader charges", "method": {"name": "r²SCAN, with Bader's analysis of the density", "program": "our DFT code", "known_error": "In our tests on over 100 crystals, our DFT code's and VASP's mean charges of an element differed by 0.01 e in the median, and by about 0.3 e at most, in perchlorates, where our DFT code's match a calculation with all the electrons."}, "notes": ["Sites are numbered by element in the order of the structure's list, and are given only where an element's atoms differ by 0.05 e or more.", "A Bader charge is not an oxidation state: in a salt it's usually smaller, and in an alloy it also counts how the atoms share the space.", "Our own script averages the atoms' charges, and gives any maximum of the density on a bond between two like atoms of a non-metal or metalloid to those atoms.", "The values leave out spin–orbit coupling.", "The remaining notes are on the crystal's structure and ground state.", "The gap in r²SCAN is typically 20 to 30% too narrow, by our tests."], "structure": {"cell": {"a": 8.673, "b": 8.708, "c": 8.71, "alpha": 109.6, "beta": 109.46, "gamma": 109.2}, "sites": [["Hf", "1a", 0, 0, 0], ["Hf", "1a", 0.0068, 0.5043, 0.5027], ["Hf", "1a", 0.0368, 0.2858, 0.8139], ["Hf", "1a", 0.2152, 0.2423, 0.5359], ["Hf", "1a", 0.2419, 0.0329, 0.784], ["Hf", "1a", 0.2598, 0.5446, 0.2826], ["Hf", "1a", 0.2914, 0.8208, 0.0361], ["Hf", "1a", 0.4685, 0.7854, 0.7488], ["Hf", "1a", 0.4956, 0.5599, 0.0694], ["Hf", "1a", 0.5054, 0.0646, 0.5667], ["Hf", "1a", 0.5303, 0.2754, 0.3072], ["Hf", "1a", 0.7154, 0.7513, 0.544], ["Hf", "1a", 0.7503, 0.5306, 0.7938], ["Hf", "1a", 0.7612, 0.0525, 0.2943], ["Hf", "1a", 0.792, 0.3327, 0.0437], ["Hf", "1a", 0.9706, 0.7905, 0.2568], ["O", "1a", 0.017, 0.2624, 0.0614], ["O", "1a", 0.0248, 0.759, 0.0216], ["O", "1a", 0.2694, 0.4986, 0.5251], ["O", "1a", 0.4833, 0.3176, 0.5495], ["O", "1a", 0.5286, 0.7973, 0.0167], ["O", "1a", 0.5308, 0.0656, 0.8378], ["O", "1a", 0.7667, 0.8102, 0.3333], ["O", "1a", 0.8009, 0.5447, 0.5623], ["N", "1a", 0.0288, 0.5795, 0.2989], ["N", "1a", 0.211, 0.7597, 0.7527], ["N", "1a", 0.225, 0.992, 0.5149], ["N", "1a", 0.2389, 0.5711, 0.0483], ["N", "1a", 0.2805, 0.0772, 0.0582], ["N", "1a", 0.3028, 0.3075, 0.8218], ["N", "1a", 0.4852, 0.4928, 0.277], ["N", "1a", 0.4897, 0.8061, 0.5176], ["N", "1a", 0.5157, 0.0233, 0.3219], ["N", "1a", 0.7118, 0.5303, 0.0165], ["N", "1a", 0.7169, 0.7677, 0.7979], ["N", "1a", 0.7355, 0.2599, 0.2355], ["N", "1a", 0.7836, 0.2949, 0.7759], ["N", "1a", 0.9761, 0.0003, 0.7353], ["N", "1a", 0.9841, 0.2773, 0.5577], ["N", "1a", 0.99, 0.0439, 0.2493]], "relaxed_in": "r²SCAN", "starting_structure": "a calculated one from the Materials Project"}, "values": {"mean_charges_e": {"Hf": 2.51, "O": -1.42, "N": -1.8}, "charges_of_unlike_sites_e": {"Hf1": 2.51, "Hf2": 2.51, "Hf3": 2.48, "Hf4": 2.51, "Hf5": 2.49, "Hf6": 2.52, "Hf7": 2.52, "Hf8": 2.56, "Hf9": 2.5, "Hf10": 2.49, "Hf11": 2.5, "Hf12": 2.51, "Hf13": 2.56, "Hf14": 2.51, "Hf15": 2.51, "Hf16": 2.53}, "mean_basin_volumes_Å3": {"Hf": 10.7, "O": 13.0, "N": 14.5}}, "ground_state": {"method": "r²SCAN", "program": "our DFT code", "energy_above_hull_meV_per_atom": 2, "magnetic_order": "none"}, "run_times": {"this_property": ["Our DFT code, r²SCAN single point with Bader charges (40 atoms, 96 k-points): 2.0 min on 16 vCPUs (AMD EPYC)."]}}